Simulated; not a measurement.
{"formula": "Y2S3", "space_group": "P2_1/m", "property": "an insulator's quasiparticle gap, as photoemission measures it", "method": {"name": "G₀W₀, starting from the crystal as relaxed in r²SCAN", "program": "dft", "settings": {"start": "PBE"}, "as_run": ["G₀W₀ from PBE, by the DFT code, on the structure that r²SCAN relaxed in the DFT code, with the screening's full dependence on frequency and without spin–orbit coupling or phonons."], "by_quantity": ["band gap, least direct gap: G₀W₀ from PBE"], "in_general": "One step of many-body perturbation theory corrects a starting functional's band edges for screened exchange and correlation. Excitons, phonons and spin–orbit coupling, which usually lower absorption edges, are left out. Started from r²SCAN it averaged 0.1 eV above 24 simple solids' measured gaps, and started from HSE06 0.3, scattering by 0.2. From r²SCAN, shallow filled d levels left gaps too narrow, by 1.4 eV in CuCl and 0.5 in ZnO, probably partly because our basis is incomplete. The DFT code calculates the quasiparticle levels. Our own scripts extrapolate them in plane waves and k-points, interpolate the corrections onto the crystal's denser bands, and for heavy atoms may estimate spin–orbit coupling from its effect in r²SCAN.", "caveats": ["One step of GW depends on its start. From PBE it usually leaves gaps too narrow, most with shallow filled d levels, or where it more than doubles PBE's gap."]}, "notes": ["G₀W₀ from PBE, by the DFT code, on the structure that r²SCAN relaxed in the DFT code, with the screening's full dependence on frequency and without spin–orbit coupling or phonons."], "values": {"band_gap_by_G₀W₀_from_PBE_in_eV": 2.73, "least_direct_gap_by_G₀W₀_from_PBE_in_eV": 2.73, "excess_of_the_least_direct_gap_over_the_band_gap_by_G₀W₀_from_PBE_in_eV": 0}, "structure": {"cell": {"a": 10.201, "b": 4.033, "c": 17.646, "beta": 98.63}, "sites": [["Y", "2e", 0.013, 0.25, 0.101], ["Y", "2e", 0.3112, 0.25, 0.4798], ["Y", "2e", 0.3126, 0.25, 0.7796], ["Y", "2e", 0.3757, 0.25, 0.0699], ["Y", "2e", 0.6702, 0.25, 0.7185], ["Y", "2e", 0.9513, 0.25, 0.3852], ["S", "2e", 0.1323, 0.25, 0.9687], ["S", "2e", 0.1816, 0.25, 0.3184], ["S", "2e", 0.2306, 0.25, 0.6273], ["S", "2e", 0.4484, 0.25, 0.9248], ["S", "2e", 0.4928, 0.25, 0.2319], ["S", "2e", 0.5491, 0.25, 0.5757], ["S", "2e", 0.7897, 0.25, 0.8687], ["S", "2e", 0.8619, 0.25, 0.2177], ["S", "2e", 0.8844, 0.25, 0.5327]], "relaxed_in": "r²SCAN", "starting_structure": "a measured one from the Crystallography Open Database"}, "notes_on_the_results": {"notes": ["Band gap by G₀W₀: 2.73 eV, direct, at Γ.", "In PBE, G₀W₀'s two edge states lie 1.50 eV apart. With bare exact exchange in place of PBE's exchange and correlation they would lie 8.6 eV apart, so screening takes back 5.9 eV. The quasiparticles' weights Z are 0.76 at the top and 0.79 at the bottom.", "Convergence: 10 k-points, with the screening and the empty bands cut off at 100 eV, give an unconverged 2.56 eV. Extrapolating the mesh, from 4 and 10 points, changes that by 0.00 eV. Extrapolating the basis, by runs with harder PAW files and cutoffs of up to 260 eV on a coarser mesh, and by a remainder that is fitted to higher cutoffs in small cells, changes it by +0.17 eV. The numerical error is about ±0.06 eV, mostly from the basis.", "Spin–orbit coupling changes r²SCAN's gap by under 0.02 eV."], "on_the_method": {"caveats": ["The numerical error is about ±0.06 eV, mostly from the basis."], "uncertainty_of_the_calculation": {"band gap": "0.06 eV"}}}, "run_times": {"this_calculation": ["G₀W₀@PBE quasiparticle energies with their ground state, 3 runs (30 atoms): from 3.2 min (2 k-points, 1,873 bands, 105 eV screening cutoff) to 34 min (2 k-points, 3,574 bands, 165 eV screening cutoff) on 16 vCPUs, summing to 43 min.", "G₀W₀@PBE quasiparticle energies with their ground state, 2 runs (30 atoms): 13 min (10 k-points, 1,750 bands, 100 eV screening cutoff) and 43 min (2 k-points, 6,953 bands, 260 eV screening cutoff) on 60 vCPUs (AMD EPYC).", "G₀W₀@PBE quasiparticle energies with their ground state (30 atoms, 2 k-points, 1,750 bands, 100 eV screening cutoff): 17 min on 4 vCPUs (Intel Xeon).", "r²SCAN single point with band energies (30 atoms, 16 k-points, bands at 5 k-points): 18 s on 16 vCPUs (Intel Xeon).", "r²SCAN+SOC single point with band energies (30 atoms, 16 k-points, with a search for the band edges over many further k-points): 34 s on 16 vCPUs (AMD EPYC).", "Together these used 69 vCPU-hours."]}}